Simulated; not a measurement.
{"title": "HF adding across the Si–N back bond (to *NH) of (*N)₂(*NH)SiF, with H₂O as the proton's relay, on β-Si₃N₄(0001) with 6.0 F and 6.0 NH per nm²", "sort": "addition across a back bond", "process": "chemical etching, by neutral molecules or atoms in a vacuum, with no ions, light or solvent", "equation": "(*N)₂(*NH)SiF + HF(g) + H₂O(g) → (*N)₂SiF₂···*NH₂ + H₂O(g)", "notation": "A star marks an atom that is bound to the rest of the solid, a dot a dangling bond, and (g) one molecule or atom in the gas.", "surface": "β-Si₃N₄(0001) with 6.0 F and 6.0 NH per nm².", "molecules": ["HF, hydrogen fluoride", "H₂O, water"], "series": [{"series": "A molecule breaks one of a surface atom's bonds (the etchant: HF; the surface: β-Si₃N₄(0001) with 6.0 F and 6.0 NH per nm²; the site: 1; the bond: to *NH (a back bond); the atom's end groups: F; the atom's bonds to the solid: 3)", "what_changes": "the proton's relay", "here": "H₂O"}, {"series": "A molecule breaks one of a surface atom's bonds (the etchant: HF; the proton's relay: H₂O; the surface: β-Si₃N₄(0001) with 6.0 F and 6.0 NH per nm²; the site: 1; the atom's end groups: F; the atom's bonds to the solid: 3; the kind of bond: one to the solid)", "what_changes": "the bond", "here": "to *NH (a back bond)"}, {"series": "A molecule breaks one of a surface atom's bonds (the etchant: HF; the proton's relay: H₂O; the atom's end groups: F; the atom's bonds to the solid: 3; the kind of bond: one to the solid)", "what_changes": "the surface and its site, and where an atom has unlike bonds the one that breaks", "here": "β-Si₃N₄(0001) with 6.0 F and 6.0 NH per nm²; site 1; (*N)₂(*NH)SiF; bond to *NH (a back bond)"}, {"series": "A molecule breaks one of a surface atom's bonds (the etchant: HF; the proton's relay: H₂O; the surface: β-Si₃N₄(0001) with 6.0 F and 6.0 NH per nm²; the site: 1; the atom's end groups at first: F; the kind of bond: one to the solid; the earlier steps' gas: HF)", "what_changes": "the number of earlier steps on that atom, and where an atom has unlike bonds the one that breaks", "here": "0, (*N)₂(*NH)SiF, bond to *NH (a back bond)"}, {"series": "A molecule breaks one of a surface atom's bonds (the etchant: HX; the proton's relay: H₂O; the surface: β-Si₃N₄(0001) with 6.0 X and 6.0 NH per nm²; the site: 1; the bond: to *NH (a back bond); the atom's end groups: X; the atom's bonds to the solid: 3)", "what_changes": "the halogen X", "here": "F"}], "method": {"slab": "The slab was cut from the bulk crystal, with five atomic planes. Its lowest layers are held at the bulk's places, and their cut bonds are capped with H. Its top was annealed with the learned potential PET-MAD-S 1.6, and r²SCAN+rVV10 then chose among several forms. For this record DFT relaxed all but the 60 held atoms of the slab's 141 (Si₄₅N₆₀H₂₇F₉), in a periodic cell of 13.16 by 13.16 Å at 120° (1.50 nm²) that is 22.5 Å high. The cell's sides and the held atoms' places were set beforehand, with our DFT code, another plane-wave PAW code.", "dft": "Plane-wave PAW DFT in VASP 6.6.1, with a cutoff of 500 eV, the Γ point alone, Gaussian smearing of 0.01 eV and a dipole correction. Each gas is one molecule in a box, at the same cutoff. The PAW datasets are VASP's F_GW_new, H_GW, N_GW_new, O_GW_new and Si, whose projectors are applied in real space on slabs. Structures were converged on r²SCAN+rVV10's own forces, to 0.03 eV/Å unless a doubt says otherwise, by our optimiser, in which a learned potential only chooses the next point. Each energy is then a single point from a fresh start, with its total moment held at a whole number. Where a closed shell on a slab had orbitals that polarise easily, or a narrow gap, a start with opposed moments was tried too, and a triplet if that won, if the gap was narrow or, in r²SCAN+rVV10, if one atom had filled and empty levels close together. A molecule with a small gap was tried at other total moments. Other methods began from r²SCAN+rVV10's moments, and on a slab kept an open shell's total. The lowest state is given, and that search can miss a lower one. The values in HSE06-D3(BJ), rev-vdW-DF2 and RPBE are such single points on r²SCAN+rVV10's structures, and not those methods' own minima or saddles. RPBE has no dispersion term, so can put a state that dispersion binds, as it does a large adsorbed molecule, far too high. Short launches in RPBE start each run, seed its spins, and print the charges of r²SCAN+rVV10's orbitals, which they then hold still. Their energies and forces, of which VASP can warn, aren't used. HSE06's exact exchange is on VASP's coarser grid (PRECFOCK = Fast), which by an estimate puts about 1% of such cases off by 0.02 to 0.05 eV, or over 10% of a small value.", "search": "Paths were searched with the potential PET-MAD (PET-MAD-S 1.6, learned from r²SCAN without spin), with D3(BJ) added. From 1 choice of reacting atoms it relaxed 152 poses with the bonds half made, tried to climb from 2 of them to saddles, and drove the bonds from 16 other starts, and found 18 paths, repeats included. 4 of the lowest paths were then tried in DFT. The record gives one that runs downhill from the gas if there is one, and otherwise the lowest, preferring those without side reactions. Each saddle has a negative curvature in DFT, and was followed down on both sides. A lower path, or another reaction altogether, may exist. Any barrier between the gas and the path's start wasn't searched for in DFT. Beside those counts, a second search from 22 new starts, with another learned potential, offered DFT two further paths. The lowest product was also sought by a second search, from new starts. Adsorbed forms were then sought again, by 236 relaxations on PET-MAD, this time also keeping those in which a proton passes to a base. DFT relaxed none of the new forms.", "clusters": "A value “on a cluster” is the slab's in HSE06-D3(BJ), plus the named method's less HSE06-D3(BJ)'s on H11F2N3OSi2, which is cut from each structure around the reacting atoms, with H on its 7 cut bonds. A gas is its own cluster. Those runs are PySCF's, all-electron and scalar-relativistic (X2C), with density fitting and no counterpoise correction. The functionals are in x2c-TZVPPall with added diffuse functions, and the VV10 and rVV10 terms are evaluated on densities that were converged without them. CCSD(T) is on restricted Hartree–Fock orbitals in x2c-TZVPPall, with a frozen core, and without the empty natural orbitals that MP2 and HSE06 hardly fill. MP2 adds those orbitals and the step to x2c-QZVPPall with diffuse functions, without extrapolating. Whatever the cluster leaves out, such as most of a molecule's binding by dispersion, stays the hybrid's. As a test of the cut, the change from r²SCAN+rVV10 to HSE06-D3(BJ) in the barrier differs by 0.01 eV between cluster and slab, or 1% of that value. In six steps of deposition, ωB97M-V's values on a cluster lay a mean 0.07 eV (6%) from its values on the whole slab in our DFT code, mostly binding more, and 0.19 eV (25%) for one adsorption.", "zero_point_terms": "They are harmonic, from the vibrations of 12 atoms at and around the reacting bonds, with all the others held. DFT's are from central differences of 0.03 Å, which soften the turning of an X–H, so that a free H₂'s or HF's reads up to about 200i cm⁻¹. "}, "known_errors": ["Where 17 saddles from the same search were set against experiments, mostly for small molecules on silicon and metals, r²SCAN+rVV10's energy from the gas was off by 0.38 eV on average (70% of their mean size), and too low in 16. Against seven measured activation energies of eliminations from silanes, halodisilanes and germanes in the gas, r²SCAN+rVV10 with zero-point terms was off by 0.18 eV on average (8%), and missed our mark on the changes between like reactions (0.28 eV off, or about 100% of their mean size). On those molecules ωB97M-V (7%) and CCSD(T) (5%) met our marks. The highest step of one atom's removal didn't predict the measured activation energies of eight whole etches of Si and SiO₂, and missed our mark. Three of those, all by halogens or their atoms, had a stage for which no path to a stable product was found, and the other five were off by 0.8 eV on average (about 80%). These checks, and any counts of repeated searches, are from calculations in our DFT code, another code. The quickest 26 of 28 steps that were searched afresh in both codes had the same sort of outcome, though in one a search found only a part of the path. Their r²SCAN+rVV10 barriers and other energies differed by a mean 0.018 eV (under 2%), and by at most 0.05 eV but for two reaction energies (0.13 and 0.28 eV), whose searches probably found different products. The other 2 weren't compared.", "In a random 44 steps with a whole barrier, a harder search from another seed moved that by a mean 0.04 eV (3%), and lowered no highest saddle by over 0.05 eV, but in two it found only a barrier 0.3 or 0.5 eV (5 or 48%) higher. Of eight with a partial or stray path, it lowered one by 1.05 eV (75% of those barriers' mean). Of 11 with no barrier, it gave a saddle in one. ", "Energies are electronic ones, extrapolated to no smearing, with no zero-point, thermal or entropy terms and no spin–orbit coupling. They hold for this slab and coverage, and the slab's size wasn't varied for this case.", "A lower adsorbed form may still lie nearby. "], "reacting_bonds": {"mechanism_searched": "The reacting Si atom gains F, and its N gains H. The proton goes by way of H₂O, which takes it and gives up one of its own. The learned potential found no product in which those two stay apart, so they may keep a dative bond (···).", "site_and_mechanism": "by a relay", "bonds_to_form": ["Si85–F142", "O144–H143", "N99–H145"], "bonds_to_break": ["F142–H143", "O144–H145"], "bonds_free_to_break_or_stay": ["Si85–N99"]}, "outcome": "One saddle was found on the path.", "values": [{"quantity": "barrier", "definition": "The energy of the saddle less that of the adsorbed complex. The path itself starts 0.11 eV above the latter, and no barrier between those two was calculated.", "eV": {"r²SCAN+rVV10": 1.28, "CCSD(T) on a cluster": 1.56, "HSE06-D3(BJ)": 1.47, "rev-vdW-DF2": 1.32, "RPBE": 1.93, "ωB97M-V on a cluster": 1.46}, "agreement": "The slab's 3 methods with dispersion span 0.19 eV, or 15% of r²SCAN+rVV10's value.", "zero_point_term_to_add_eV": {"r²SCAN+rVV10": 0.01}}, {"quantity": "saddle's energy from the gas", "definition": "The energy of the saddle less that of the reactants apart. It's negative where the saddle lies below the gas's level.", "eV": {"r²SCAN+rVV10": 0.21, "CCSD(T) on a cluster": 0.73, "HSE06-D3(BJ)": 0.56, "rev-vdW-DF2": 0.39, "RPBE": 1.59, "ωB97M-V on a cluster": 0.58}, "agreement": "The slab's 3 methods with dispersion agree on the sign, and span 0.35 eV, or 167% of r²SCAN+rVV10's value. RPBE, without dispersion, has the same sign as r²SCAN+rVV10.", "zero_point_term_to_add_eV": {"r²SCAN+rVV10": 0.18}}, {"quantity": "reverse barrier", "definition": "The energy of the saddle less that of the path's end.", "eV": {"r²SCAN+rVV10": 0.44, "CCSD(T) on a cluster": 0.62, "HSE06-D3(BJ)": 0.5, "rev-vdW-DF2": 0.42, "RPBE": 0.62, "ωB97M-V on a cluster": 0.57}, "agreement": "The slab's 3 methods with dispersion span 0.08 eV, or 18% of r²SCAN+rVV10's value.", "zero_point_term_to_add_eV": {"r²SCAN+rVV10": -0.07}}, {"quantity": "adsorption energy", "definition": "The energy of the adsorbed complex less that of the reactants apart. It's negative where the gas binds, before it reacts. Only places near the reacting sites were searched.", "eV": {"r²SCAN+rVV10": -1.07, "CCSD(T) on a cluster": -0.82, "HSE06-D3(BJ)": -0.91, "rev-vdW-DF2": -0.93, "RPBE": -0.34, "ωB97M-V on a cluster": -0.88}, "agreement": "The slab's 3 methods with dispersion agree on the sign, and span 0.16 eV, or 15% of r²SCAN+rVV10's value. RPBE, without dispersion, has the same sign as r²SCAN+rVV10.", "zero_point_term_to_add_eV": {"r²SCAN+rVV10": 0.17}}, {"quantity": "reaction energy", "definition": "The energy of the products apart less that of the reactants apart. It's negative where the step releases energy. The surface after was relaxed from this path's end, and may not be in its lowest form.", "eV": {"r²SCAN+rVV10": 0.14, "CCSD(T) on a cluster": 0.34, "HSE06-D3(BJ)": 0.32, "rev-vdW-DF2": 0.23, "RPBE": 0.77, "ωB97M-V on a cluster": 0.28}, "agreement": "The slab's 3 methods with dispersion agree on the sign, and span 0.18 eV, or 129% of r²SCAN+rVV10's value. RPBE, without dispersion, has the same sign as r²SCAN+rVV10.", "zero_point_term_to_add_eV": {"r²SCAN+rVV10": 0.16}}, {"quantity": "reaction energy before anything leaves", "definition": "The energy of the path's end less that of the reactants apart.", "eV": {"r²SCAN+rVV10": -0.23, "CCSD(T) on a cluster": 0.11, "HSE06-D3(BJ)": 0.06, "rev-vdW-DF2": -0.03, "RPBE": 0.96, "ωB97M-V on a cluster": 0.01}, "agreement": "The slab's 3 methods with dispersion disagree on the sign, and span 0.29 eV, or 126% of r²SCAN+rVV10's value. RPBE, without dispersion, has the opposite sign to r²SCAN+rVV10. CCSD(T) on a cluster has the opposite sign to r²SCAN+rVV10.", "zero_point_term_to_add_eV": {"r²SCAN+rVV10": 0.25}}, {"quantity": "desorption energy of what leaves", "definition": "The energy of the products apart less that of the path's end. It includes the surface's relaxation afterwards, and no barrier to it was searched for.", "eV": {"r²SCAN+rVV10": 0.37, "CCSD(T) on a cluster": 0.23, "HSE06-D3(BJ)": 0.25, "rev-vdW-DF2": 0.26, "RPBE": -0.19, "ωB97M-V on a cluster": 0.27}, "agreement": "The slab's 3 methods with dispersion agree on the sign, and span 0.12 eV, or 32% of r²SCAN+rVV10's value. RPBE, without dispersion, has the opposite sign to r²SCAN+rVV10.", "zero_point_term_to_add_eV": {"r²SCAN+rVV10": -0.08}}], "rate_constants": {"about": "log₁₀ of rates in s⁻¹ over one saddle at one site, by harmonic transition-state theory. Each takes its method's energies, and r²SCAN+rVV10's quantum vibrations of the atoms that the zero-point terms cover, with those under 50 cm⁻¹ raised to that. The spread is that of the methods with dispersion. It isn't the whole error, since tunnelling, other paths, anharmonic motion and the other atoms' entropy are left out. None is given where a barrier is too low for the theory, or from a molecule that the method binds by under 3kT. They haven't been checked against measurements, and aren't rates of growth or etching.", "tables": [{"of": "From the adsorbed complex over the saddle. The molecule can desorb instead, so this doesn't rank gases by how readily they react.", "rates": [{"celsius": 25, "log10_per_second": {"r²SCAN+rVV10": -11.0, "CCSD(T) on a cluster": -15.6, "HSE06-D3(BJ)": -14.2, "rev-vdW-DF2": -11.6, "RPBE": -21.9, "ωB97M-V on a cluster": -14.1}, "spread_in_decades": 4.6}, {"celsius": 250, "log10_per_second": {"r²SCAN+rVV10": -2.1, "CCSD(T) on a cluster": -4.8, "HSE06-D3(BJ)": -4.0, "rev-vdW-DF2": -2.5, "RPBE": -8.4, "ωB97M-V on a cluster": -3.9}, "spread_in_decades": 2.7}, {"celsius": 600, "log10_per_second": {"r²SCAN+rVV10": 2.5, "CCSD(T) on a cluster": 0.9, "HSE06-D3(BJ)": 1.4, "rev-vdW-DF2": 2.3, "RPBE": null, "ωB97M-V on a cluster": 1.4}, "spread_in_decades": 1.6}]}, {"of": "Backwards from the path's end over the saddle. The molecule can desorb instead, so this doesn't rank gases by how readily they react.", "rates": [{"celsius": 25, "log10_per_second": {"r²SCAN+rVV10": 5.7, "CCSD(T) on a cluster": 2.6, "HSE06-D3(BJ)": 4.7, "rev-vdW-DF2": 6.1, "RPBE": null, "ωB97M-V on a cluster": 3.6}, "spread_in_decades": 3.5}, {"celsius": 250, "log10_per_second": {"r²SCAN+rVV10": 8.1, "CCSD(T) on a cluster": 6.4, "HSE06-D3(BJ)": 7.6, "rev-vdW-DF2": 8.4, "RPBE": null, "ωB97M-V on a cluster": 6.9}, "spread_in_decades": 2.0}, {"celsius": 600, "log10_per_second": {"r²SCAN+rVV10": 9.4, "CCSD(T) on a cluster": null, "HSE06-D3(BJ)": null, "rev-vdW-DF2": null, "RPBE": null, "ωB97M-V on a cluster": null}}]}]}, "notes": ["A separate search over sites and conformers found no product of this equation alone that lies more than 0.05 eV below this path's."], "states": {"about": "All of these are r²SCAN+rVV10's, unless a key names another method. An atom's number is its place in the cell, and a bonded neighbour is any atom within about 1.3 times the sum of the covalent radii, which at a saddle can be a mere contact. Energies count from the surface before the step, with any arriving gas far away. An imaginary wavenumber is from DFT's curvature along a direction that the optimiser's model gave, so its size is roughly a lower limit. Stiff vibrations are the harmonic ones above 1300 cm⁻¹, of the atoms around the reacting bonds alone. A slab's gap and edges are those of the whole thin slab at its k-points, surface states and underside included, so they aren't the material's own. Where a molecule has no bound empty level, its LUMO is a state of its box. The dipole is the whole cell's, and is positive where its positive end is on top. Bader's charges are from VASP's smooth valence density, in basins that critic2 found, and in tests lay up to 0.23 e from those of our DFT code (about 6% of Si's, and 10% of H's). ", "in_order": [{"state": "the surface before the step", "is": "a minimum", "lengths_Å": {"Si85–N99": 1.69}, "stiff_vibrations_per_cm": [3535], "bonded_neighbours_Å": {"Si85": "F133 1.60, N99 1.69, N94 1.71, N79 1.72", "N99": "H132 1.01, Si85 1.69, Si72 1.71"}, "bader_charges_e": {"Si85": 3.15, "N99": -2.01}, "gap_eV": {"r²SCAN+rVV10": 4.59, "HSE06-D3(BJ)": 5.01}, "band_edges_from_the_vacuum_eV": {"r²SCAN+rVV10": {"highest_filled": -6.26, "lowest_empty": -1.67}, "HSE06-D3(BJ)": {"highest_filled": -6.91, "lowest_empty": -1.9}}, "dipole_e_Å": -0.94, "angles_deg": {"Si85–N99–Si72": 128}}, {"state": "the first arriving gas", "is": "a molecule of HF", "lengths_Å": {"F142–H143": 0.92}, "stiff_vibrations_per_cm": [4055], "bonded_neighbours_Å": {"F142": "H143 0.92", "H143": "F142 0.92"}, "bader_charges_e": {"F142": -0.77, "H143": 0.77}, "homo_lumo_gap_eV": {"r²SCAN+rVV10": 9.72, "HSE06-D3(BJ)": 10.73}}, {"state": "the second arriving gas", "is": "a molecule of H₂O", "lengths_Å": {"O144–H145": 0.96}, "stiff_vibrations_per_cm": [1629, 3778, 3882], "bonded_neighbours_Å": {"O144": "H145 0.96, H146 0.96", "H145": "O144 0.96"}, "bader_charges_e": {"O144": -1.25, "H145": 0.62}, "homo_lumo_gap_eV": {"r²SCAN+rVV10": 7.19, "HSE06-D3(BJ)": 7.95}}, {"state": "the adsorbed complex", "is": "a minimum off the path, the lowest that was found with the gas whole, which may lie at another site", "energy_eV": -1.07, "lengths_Å": {"O144–H143": 1.56, "F142–H143": 0.97, "O144–H145": 0.97, "H145–F137": 2.07, "F142–H126": 2.16}, "stiff_vibrations_per_cm": [1614, 3099, 3491, 3724, 3833], "bonded_neighbours_Å": {"H126": "N102 1.02", "F137": "Si89 1.60", "F142": "H143 0.97", "H143": "F142 0.97", "O144": "H146 0.96, H145 0.97", "H145": "O144 0.97"}, "bader_charges_e": {"H126": 0.52, "F137": -0.86, "F142": -0.83, "H143": 0.79, "O144": -1.26, "H145": 0.66, "sum over the atoms from the gas": 0.01}, "gap_eV": {"r²SCAN+rVV10": 4.61, "HSE06-D3(BJ)": 5.02}, "dipole_e_Å": -0.87}, {"state": "the path's start", "is": "a minimum", "energy_eV": -0.96, "lengths_Å": {"Si85–F142": 3.59, "O144–H143": 1.56, "N99–H145": 3.51, "F142–H143": 0.97, "O144–H145": 0.96, "Si85–N99": 1.69}}, {"state": "the saddle", "is": "a saddle", "energy_eV": 0.21, "lengths_Å": {"Si85–F142": 1.76, "O144–H143": 0.99, "N99–H145": 1.48, "F142–H143": 1.71, "O144–H145": 1.12, "Si85–N99": 1.8}, "angles_deg": {"H143–F142–Si85": 95, "N99–Si85–F142": 83, "F142–H143–O144": 133, "H145–O144–H143": 97, "O144–H145–N99": 158, "Si85–N99–H145": 87}, "imaginary_wavenumber_per_cm": 401, "stiff_vibrations_per_cm": [1617, 1659, 1772, 2845, 3318, 3430], "bonded_neighbours_Å": {"Si85": "F133 1.65, F142 1.76, N94 1.71, N99 1.80, N79 1.87", "N99": "H132 1.02, Si72 1.74, Si85 1.80", "F142": "Si85 1.76", "H143": "O144 0.99", "O144": "H143 0.99, H146 1.02, H145 1.12", "H145": "O144 1.12"}, "bader_charges_e": {"Si85": 3.18, "N99": -1.9, "F142": -0.85, "H143": 0.71, "O144": -1.29, "H145": 0.6}, "gap_eV": {"r²SCAN+rVV10": 4.6, "HSE06-D3(BJ)": 5.01}, "dipole_e_Å": -0.92}, {"state": "the path's end", "is": "a minimum", "energy_eV": -0.23, "lengths_Å": {"Si85–F142": 1.7, "O144–H143": 0.97, "N99–H145": 1.04, "F142–H143": 1.88, "O144–H145": 2.08, "Si85–N99": 1.9}, "stiff_vibrations_per_cm": [1566, 1587, 3207, 3405, 3691, 3843], "bonded_neighbours_Å": {"Si85": "F133 1.64, F142 1.70, N94 1.72, N79 1.85, N99 1.90", "N99": "H132 1.02, H145 1.04, Si72 1.80, Si85 1.90", "F142": "Si85 1.70", "H143": "O144 0.97", "O144": "H146 0.96, H143 0.97", "H145": "N99 1.04"}, "bader_charges_e": {"Si85": 3.18, "N99": -1.75, "F142": -0.85, "H143": 0.66, "O144": -1.3, "H145": 0.51}, "gap_eV": {"r²SCAN+rVV10": 4.6, "HSE06-D3(BJ)": 4.99}, "dipole_e_Å": -1.0}, {"state": "the surface after the step", "is": "a minimum", "lengths_Å": {"Si85–F142": 1.66, "N99–H145": 1.02, "Si85–N99": 1.96}, "stiff_vibrations_per_cm": [1579, 3392, 3417], "bonded_neighbours_Å": {"Si85": "F133 1.65, F142 1.66, N94 1.74, N79 1.82, N99 1.96", "N99": "H145 1.02, H132 1.02, Si72 1.77, Si85 1.96", "F142": "Si85 1.66", "H145": "N99 1.02"}, "bader_charges_e": {"Si85": 3.18, "N99": -1.74, "F142": -0.85, "H145": 0.49}, "gap_eV": {"r²SCAN+rVV10": 4.61, "HSE06-D3(BJ)": 5.01}, "band_edges_from_the_vacuum_eV": {"r²SCAN+rVV10": {"highest_filled": -6.47, "lowest_empty": -1.85}, "HSE06-D3(BJ)": {"highest_filled": -7.13, "lowest_empty": -2.12}}, "dipole_e_Å": -1.12}, {"state": "the leaving gas", "is": "a molecule of H₂O", "lengths_Å": {"O144–H143": 0.96}, "stiff_vibrations_per_cm": [1629, 3777, 3881], "bonded_neighbours_Å": {"H143": "O144 0.96", "O144": "H146 0.96, H143 0.96"}, "bader_charges_e": {"H143": 0.62, "O144": -1.23}, "homo_lumo_gap_eV": {"r²SCAN+rVV10": 7.2, "HSE06-D3(BJ)": 7.95}}]}, "structures": {"about": "Positions in Å of the reacting groups and the atoms that hold them, with the vacuum along +z. The minima and saddles are r²SCAN+rVV10's. The slab is periodic in its plane, so two bonded atoms may be printed a cell apart.", "the path's start": "Si72 -1.16 2.40 11.58; N79 1.99 1.40 11.54; Si85 1.54 2.23 12.97; N94 2.19 3.81 13.13; N99 -0.14 2.35 12.96; H132 -0.57 2.66 13.84; F133 2.07 1.40 14.25; F142 -0.66 2.84 15.75; H143 -0.45 1.91 15.92; O144 0.05 0.43 15.98; H145 -0.56 -0.09 15.43; H146 0.86 0.47 15.47", "the saddle": "Si72 -1.15 2.37 11.55; N79 1.93 1.41 11.61; Si85 1.63 2.25 13.26; N94 2.25 3.83 13.09; N99 -0.15 2.22 12.98; H132 -0.58 2.78 13.72; F133 2.70 1.19 13.94; F142 1.14 2.45 14.93; H143 0.61 0.84 15.13; O144 0.15 0.20 14.52; H145 -0.18 0.97 13.76; H146 0.87 -0.31 14.02", "the path's end": "Si72 -1.20 2.39 11.51; N79 1.93 1.40 11.63; Si85 1.69 2.19 13.29; N94 2.25 3.80 13.09; N99 -0.19 2.22 13.00; H132 -0.55 2.85 13.71; F133 2.79 1.17 13.95; F142 1.16 2.40 14.89; H143 0.53 0.74 15.51; O144 -0.05 0.09 15.09; H145 -0.39 1.30 13.43; H146 0.34 -0.78 15.22"}, "notes_on_the_results": {"doubts": ["The crystal's own narrow channels run straight through the slab, to its held back. Its lowest empty level lies at its back."]}, "run_times": ["search for the lowest product with the learned potential PET-MAD and D3(BJ), 3 runs (143 to 146 atoms): 277 to 559 s each on 16 vCPUs (AMD EPYC).", "search for the step's paths with the learned potential PET-MAD and D3(BJ) (146 atoms): 1,962 s on 16 vCPUs (AMD EPYC).", "starts for a second search with the learned potential PET-MAD and D3(BJ) (146 atoms): 329 s on 8 vCPUs (AMD EPYC).", "searches for saddles and their ends with a learned potential, and not DFT (146 atoms): 30 s on one shared H100.", "single points on a second search's paths with the learned potential PET-MAD and D3(BJ) (146 atoms): 197 s on 4 vCPUs (AMD EPYC).", "first guesses at the step's saddles with the learned potential PET-MAD and D3(BJ) (143 atoms): 428 s on 16 vCPUs (AMD EPYC).", "relaxations with a learned potential, and not DFT (143 atoms): 38 s on one shared H100.", "checks of the proposed structures with the learned potential PET-MAD and D3(BJ) (143 atoms): 39 s on 8 vCPUs (AMD EPYC).", "search for adsorbed complexes with the learned potential PET-MAD and D3(BJ), 2 runs (146 atoms): 856 to 955 s each on 16 vCPUs (AMD EPYC).", "single points of a molecule or a capped cluster in HSE06-D3(BJ), ωB97M-V, r²SCAN+rVV10, in a triple-zeta basis, in PySCF, 8 runs (2 to 19 atoms): 7 to 104 s each on 8 vCPUs (AMD EPYC).", "CCSD(T) of a molecule or a capped cluster in a triple-zeta basis, with MP2 in a quadruple-zeta one, in PySCF, 4 runs (2 to 14 atoms): 5 to 121 s each on 8 vCPUs (AMD EPYC).", "CCSD(T) of a molecule or a capped cluster in a triple-zeta basis, with MP2 in a quadruple-zeta one, in PySCF, 4 runs (16 to 19 atoms): 150 to 641 s each on 16 vCPUs (AMD EPYC)."]}